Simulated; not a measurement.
{"formula": "Cs2SiP2", "space_group": "Ibam", "property": "lattice thermal conductivity", "of": {"temperature_K": 300}, "method": {"name": "the phonons' Boltzmann equation by relaxation times, with three-phonon and isotope scattering, and wave-like tunnelling between branches, on forces from r²SCAN+rVV10", "program": "The DFT code and phono3py 4.13, with our own scripts for the force constants", "known_error": "In our tests near 300 K, some in PBEsol, crystals that were too anharmonic for this method or had imaginary modes came out at 0.3 to 4 times the measured value."}, "notes": ["Wavevectors q are in the reciprocal axes of the conventional cell. After ≡ comes the shortest equivalent one.", "The remaining notes are on the crystal's structure and ground state.", "The gap in r²SCAN+rVV10 is typically 20 to 30% too narrow, by our tests."], "caution": "Some of these results are doubtful; see the notes after them.", "structure": {"cell": {"a": 7.413, "b": 14.144, "c": 6.171}, "sites": [["Cs", "8j", 0.1624, 0.351, 0], ["Si", "4a", 0, 0, 0.25], ["P", "8j", 0.153, 0.0874, 0]], "relaxed_in": "r²SCAN+rVV10", "starting_structure": "a measured one from the Crystallography Open Database"}, "values": {"conductivity_W_per_m_K": null}, "ground_state": {"method": "r²SCAN+rVV10", "program": "dft", "energy_above_hull_meV_per_atom": 0, "magnetic_order": "none"}, "notes_on_the_results": {"notes": ["The conductivity isn't settled, since the fitted force constants give imaginary phonons, among them one of 2i cm⁻¹ at the zone-boundary point q = (0, 0, 1) ≡ (0, 1, 0) (in the Brillouin zone of Ibam), moving the atoms mostly along c, with 71% of its kinetic energy on Cs and 20% on P, which may be the fit's error or a real instability.", "With the imaginary modes simply left out, phono3py gives 2.1 W/(m K) at 300 K, as a mean over directions, with principal values from 0.52 to 4.9. That is by relaxation times and tunnelling, and without four-phonon scattering. It may be far off, and counts as no value. In our test in DFT, five real crystals with modes of up to 110i cm⁻¹ came out at 0.3 to 1.9 times their measured conductivities.", "In its harmonic spectrum, by frozen waves, a mode at Γ or on the zone's boundary is too soft, beside the calculation's noise, to be sure of its frequency or that it's real."]}, "run_times": {"this_property": ["Drawing of randomly displaced supercells: 2 s on 4 vCPUs (AMD EPYC).", "r²SCAN+rVV10 single point, 120 runs: from 6 s (40 atoms, 4 k-points) to 19 s (50 atoms, 2×2×2 k-mesh) on 16 vCPUs (AMD EPYC), summing to 23 min.", "r²SCAN+rVV10 single point, 12 runs (30 atoms, 6 k-points): 19 to 23 s each on 4 vCPUs (AMD EPYC), summing to 4.3 min.", "r²SCAN DFPT permittivity and Born charges with their ground state (10 atoms, 48 k-points, further k-points of its own for the field's response): 18 s on 16 vCPUs (AMD EPYC).", "phono3py, harmonic phonons, after a fit of force constants to given forces (10 atoms, 990 q-points): 37 s on 16 vCPUs (AMD EPYC).", "phono3py, phonon Boltzmann transport by relaxation times with three-phonon scattering, after a fit of force constants to given forces (10 atoms, 990 q-points): 2.7 min on 16 vCPUs (AMD EPYC).", "Together these used 7.3 vCPU-hours."]}}